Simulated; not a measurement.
{"formula": "TaBO4", "space_group": "I4_1/amd", "property": "pair of antisites", "of": {"defect": "B and Ta on each other's sites", "ends_as": "another defect, in which an exchanged atom lies far from the site that it was given", "charge": 0}, "method": {"name": "r²SCAN supercell, relaxed in a fixed cell", "program": "dft", "known_error": "It wasn't checked against measurement; in our tests larger cells changed it by up to 0.52 eV, and may change it by more where the two atoms aren't neighbours or leave their sites."}, "notes": ["Two nearby atoms of unlike elements, from among B and Ta, were exchanged in a supercell of 96 atoms that repeats every 10.4 Å, and all atoms were relaxed in the fixed cell.", "Only the neutral defect was calculated, though in a crystal with a gap a charged one may cost less.", "The values leave out spin–orbit coupling.", "The remaining notes are on the crystal's structure and ground state.", "In a wide-gap oxide of Ti, V, Nb, Ta, Mo or W, the gap in r²SCAN is typically 0 to 15% below the measured edge of absorption, by our tests."], "caution": "Some of these results are doubtful; see the notes after them.", "structure": {"origin_choice": 2, "cell": {"a": 6.223, "c": 5.481}, "sites": [["Ta", "4a", 0, 0.75, 0.125], ["B", "4b", 0, 0.25, 0.375], ["O", "16h", 0, 0.0715, 0.1997]], "relaxed_in": "r²SCAN", "starting_structure": "a measured one from the Crystallography Open Database"}, "values": {"energy_to_exchange_two_nearby_atoms_eV": 6.86}, "ground_state": {"method": "r²SCAN", "program": "dft", "energy_above_hull_meV_per_atom": 0, "magnetic_order": "none"}, "notes_on_the_results": {"notes": ["The pair is B–Ta (2.74 Å), whose exchange takes 6.86 eV.", "The exchanged Ta ends 1.1 Å and the exchanged B ends 1.4 Å from the site that it was given, so the energy is that of what the swap turns into, and not of a plain pair of antisites. The distances that shorten by 0.4 Å or more, to under 3.6 Å, are 1 O–Ta from 3.07 to 1.94 Å, 3 B–O from 2.06 to 1.38 Å, 2 B–Ta from 3.40 to 2.51 Å, 1 O–Ta from 3.33 to 2.40 Å, 1 O–Ta from 3.33 to 2.58 Å, 2 O–Ta from 3.78 to 3.35 Å and 16 more, which may include new bonds. In all, 1 B and 1 Ta move by 1.1 to 1.4 Å.", "The crystal's gap in r²SCAN is 4.04 eV, and the swap leaves no level deep in it, and no free electrons or holes. Its filled levels lie up to about 0.2 eV above the valence band.", "A learned potential (PET-OMat) gave DFT its first guess. It also pushed the atoms around this pair to look for other minima, and the lowest that it reached in that way led DFT to the form that counts."]}, "run_times": {"this_property": ["The learned potential PET-OMat, relaxations of a supercell with an antisite pair (96 atoms, 1 defect position): 99 s on 16 vCPUs (AMD EPYC).", "r²SCAN relaxation in a fixed cell, 2 runs (96 atoms, 2×2×2 k-mesh): 30 s (5 steps) and 32 s (6 steps) on 16 vCPUs (AMD EPYC).", "r²SCAN single point, 3 runs (96 atoms): from 32 s (2×2×2 k-mesh, spin-polarised) to 54 s (3×3×3 k-mesh) on 16 vCPUs (AMD EPYC), summing to 2.0 min.", "r²SCAN single point (12 atoms, 6×6×6 k-mesh): 6 s on 4 vCPUs (AMD EPYC).", "Together these used 76 vCPU-minutes.", "Its runs, timed or not, include those on the perfect crystal."]}}